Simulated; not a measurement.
{"formula": "ZrPd3", "space_group": "P6_3/mmc", "property": "relaxed structure and ground state", "method": {"name": "r²SCAN", "program": "VASP 6.6.1", "in_general": "The crystal is relaxed with density functional theory in VASP, a plane-wave PAW code, using r²SCAN, a meta-GGA functional, with spin. DFT starts from a learned potential's guess (PET-MAD or PET-OMat) where that lies near the starting structure, and from the starting structure too where the guess goes far. A few collinear magnetic orders are tried wherever a moment survives, and the relaxation keeps the starting symmetry unless such an order lowers it. All this is at 0 K, for perfectly ordered crystals, without zero-point energy, spin–orbit coupling, a Hubbard U or long-range dispersion forces. VASP gives the energies, forces and stresses, and our own optimiser moves the atoms and the cell, with the stress corrected for the finite cutoff."}, "structure": {"cell": {"a": 5.646, "c": 9.279}, "sites": [["Zr", "2a", 0, 0, 0], ["Zr", "2c", "1/3", "2/3", 0.25], ["Pd", "6g", 0.5, 0, 0], ["Pd", "6h", 0.8304, 0.6608, 0.25]], "relaxed_in": "r²SCAN", "starting_structure": "a measured one from the Crystallography Open Database", "before_relaxation": {"space_group": "P6_3/mmc", "cell": {"a": 5.612, "c": 9.235}, "sites": [["Zr", "2a", 0, 0, 0], ["Zr", "2c", "1/3", "2/3", 0.25], ["Pd", "6g", 0.5, 0, 0], ["Pd", "6h", 0.833, 0.666, 0.25]]}}, "values": {"volume_Å3_per_atom": 16.01, "density_g_per_cm3": 10.64, "formation_energy_eV_per_atom": -0.848, "cohesive_energy_eV_per_atom": 5.34, "band_gap_eV": 0.0, "magnetic_order": "none"}, "measured": ["Measured at an unlisted temperature: a = 5.612 Å and c = 9.235 Å (Transactions of the Metallurgical Society of AIME 215, 976, 1959; COD 1523504). The relaxed volume is 1.7% larger. In the measured cell, the relaxed fractional coordinates put every atom within 0.03 Å of its measured place."], "notes_on_the_results": {"notes": ["Relaxed ZrPd₃: space group P6_3/mmc, 16 atoms in the primitive cell, 16.01 Å³ per atom, 10.64 g/cm³", "Neighbours: Zr1 has 12 Pd (6 at 2.82 and 6 at 2.85 Å) [cuboctahedron]. Zr2 has 12 Pd (6 at 2.82 and 6 at 2.84 Å) [anticuboctahedron]. Pd1 has 4 Zr (2 at 2.82 and 2 at 2.84 Å) and 8 Pd (4 at 2.82 and 4 at 2.83 Å) [cuboctahedron]. Pd2 has 8 Pd (2 at 2.77, 4 at 2.83 and 2 at 2.87 Å) and 4 Zr (2 at 2.82 and 2 at 2.85 Å) [anticuboctahedron].", "Formation energy: −0.848 eV per atom, from ω-Zr (space group P6/mmm, lower in r²SCAN than its usual form) and fcc Pd (space group Fm-3m, ferromagnetic in r²SCAN, unlike the real metal; the moments lower it by about 10 meV per atom).", "Cohesive energy: 5.34 eV per atom, from free atoms. The elements' own are Zr 5.68, Pd 4.09. These all leave out spin–orbit coupling, which usually lowers a free atom's energy more than a bound one's, and so would probably lower the crystal's cohesive energy by up to about 0.03 eV per atom.", "Magnetism: no moments. No lower state came from starting with parallel spins.", "Band gap (r²SCAN): none, so it is a metal. Its electrons could fill whole bands, but these overlap the next by at least 1.13 eV. The density of states at the Fermi level, averaged over about 0.1 eV, is 0.19 per eV per atom."]}, "run_times": {"this_calculation": ["VASP, r²SCAN single point, 3 runs (16 atoms, light settings): from 6.8 min (32 k-points, spin-polarised) to 17 min (144 k-points, spin-polarised) on 4 vCPUs, summing to 32 min.", "VASP, r²SCAN single point (16 atoms, 245 k-points): 4.7 min on 16 vCPUs (AMD EPYC).", "The learned potential PET-OMat, finite-difference Hessian to precondition DFT's relaxation (16 atoms): 8 s on 4 vCPUs (AMD EPYC).", "VASP, r²SCAN relaxation (16 atoms, 108 k-points, 2 steps): 5.8 min on 16 vCPUs (AMD EPYC).", "VASP, r²SCAN single point with band energies (16 atoms, 245 k-points, bands at 64 k-points): 9.7 min on 16 vCPUs (AMD EPYC).", "Together these used 7.5 vCPU-hours."]}}